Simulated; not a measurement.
{"formula": "SiC", "space_group": "R3m", "property": "surface energy and band edges", "of": {"face": "(1 0 -1 1)", "terminations": ["SiC, with SiC at 0.48 Å and SiC at 0.81 Å beneath it as cut", "SiC, with SiC at 0.48 Å and SiC at 0.81 Å beneath it as cut"]}, "method": {"name": "r²SCAN on a slab, with HSE06 for the band edges that are marked so", "program": "dft", "known_error": "In our tests on ten faces, ionisation energies were on average 0.4 eV off in HSE06 and 0.8 in r²SCAN, and up to 1.1 and 1.7 too low (MgO), and seven faces' affinities 0.3 and 0.4 eV off on average, and up to 0.9 and 1.2; the surface energy is untested."}, "notes": ["The band edges given are the crystal's own.", "Broken Si–C bonds may be left dangling, and a face that rebonds can have a far lower energy and other band edges.", "The surface stress is rough: in our test on one face of a metal, it went from 0.8 to 1.9 N/m with the mesh and the thickness.", "The cut isn't flat, but goes round some atoms.", "The cut breaks 12.9 Si–C (1.88 to 1.89 Å) bonds per nm², for the two new faces together.", "The slab's two sides end in the same planes, but their atoms may lie differently, so its energy and stress are their means, and any pair of numbers has one for each.", "The slab is bare and stoichiometric. A learned potential (PET-OMat) chose its cut and starting positions, from which r²SCAN relaxed it, with its middle held. A reconstruction may have been missed.", "The remaining notes are on the crystal's structure and ground state.", "The gap in r²SCAN is typically 20 to 30% too narrow, by our tests."], "caution": "Some of these results are doubtful; see the notes after them.", "values": {"mean_surface_energy_J_per_m2": 3.56, "ionisation_energy_eV": [6.0, 5.78], "electron_affinity_eV": [3.65, 3.42], "ionisation_energy_hse06_eV": [6.33, 6.06], "electron_affinity_hse06_eV": [3.45, 3.18], "work_function_eV": [4.87, 4.65], "mean_tensile_surface_stress_averaged_over_directions_N_per_m": -0.6, "outer_atoms_move_out_from_slab_middle_A": [{"C": -0.17, "Si": -0.2}, {"C": -0.16, "Si": -0.21}]}, "measured": ["Measured on SiC (phase not stated): electron affinity 4 eV.", "Measured on SiC (4H, P63mc): electron affinity 3.2 eV.", "Measured on SiC (cubic, F-43m): ionisation energy 7 eV (photoemission threshold).", "Measured on SiC (phase not stated): mean surface energy 2.8 J/m² (ceramic).", "Measured on SiC (hexagonal, P63mc): mean surface energy 3 J/m².", "Measured on SiC (phase not stated): work function 3.5 eV (apparent (Richardson) work function, thermionic emission).", "Measured on SiC (phase not stated): work function 3.5 eV (effective Richardson value, thermionic emission).", "Measured on SiC (hexagonal, P63mc): work function 4.4 eV (300 K)."], "structure": {"cell": {"a": 3.078, "c": 83.093}, "sites": [["Si", "3a", 0, 0, 0], ["Si", "3a", 0, 0, 0.0606], ["Si", "3a", 0, 0, 0.1213], ["Si", "3a", 0, 0, 0.2424], ["Si", "3a", 0, 0, 0.3031], ["Si", "3a", 0, 0, 0.4243], ["Si", "3a", 0, 0, 0.5152], ["Si", "3a", 0, 0, 0.6061], ["Si", "3a", 0, 0, 0.697], ["Si", "3a", 0, 0, 0.8182], ["Si", "3a", 0, 0, 0.8788], ["C", "3a", 0, 0, 0.0227], ["C", "3a", 0, 0, 0.0833], ["C", "3a", 0, 0, 0.144], ["C", "3a", 0, 0, 0.2652], ["C", "3a", 0, 0, 0.3258], ["C", "3a", 0, 0, 0.4471], ["C", "3a", 0, 0, 0.538], ["C", "3a", 0, 0, 0.6289], ["C", "3a", 0, 0, 0.7198], ["C", "3a", 0, 0, 0.8409], ["C", "3a", 0, 0, 0.9016]], "relaxed_in": "r²SCAN", "starting_structure": "a calculated one from the Materials Project", "slab": {"atoms": 132, "thickness_A": 16.0, "surface_cell": {"a": 3.08, "b": 27.75, "gamma": 93.2}}}, "ground_state": {"method": "r²SCAN", "program": "dft", "energy_above_hull_meV_per_atom": 0, "magnetic_order": "none"}, "notes_on_the_results": {"notes": ["The slab has no gap, because its faces have states of their own or charge passes between them. Moments or a larger reconstruction could open a gap and lower the energy.", "HSE06 was run on a mesh that is coarse for a slab with no gap, so its band edges are less sure."]}, "run_times": {"this_property": ["The learned potential PET-OMat, first guess at the structure, which DFT may not use (22 atoms): 10 s on 4 vCPUs (AMD EPYC).", "The learned potential PET-OMat, screening and relaxations of candidate slabs, 5 runs: from 58 s (at most 128 atoms, 1 face) to 4.8 min (at most 128 atoms, 10 faces) on 16 vCPUs, summing to 12 min.", "r²SCAN relaxation in a fixed cell, 8 runs (cell with vacuum): from 57 s (88 atoms, 6 k-points, 7 steps) to 4.6 min (132 atoms, 24 k-points, 5 steps) on 16 vCPUs (Intel Xeon), summing to 23 min.", "r²SCAN single point, 18 runs: from 18 s (44 atoms, 49 k-points, cell with vacuum) to 5.8 min (132 atoms, 36 k-points, cell with vacuum) on 16 vCPUs (Intel Xeon), summing to 44 min.", "r²SCAN single point, 4 runs (22 atoms): from 17 s (49 k-points) to 1.7 min (264 k-points) on 4 vCPUs (Intel Xeon), summing to 3.0 min.", "r²SCAN single point with band energies (242 atoms, 12 k-points, bands at 14 k-points, cell with vacuum): 18 min on 16 vCPUs (Intel Xeon).", "r²SCAN single point with band energies, 2 runs (22 atoms, bands at 1 k-point): 14 s (49 k-points) and 15 s (64 k-points) on 4 vCPUs (Intel Xeon).", "HSE06 single point with band energies (22 atoms, 64 k-points, bands at 1 k-point): 33 s on 16 vCPUs (Intel Xeon).", "HSE06 single point, 3 runs (cell with vacuum): from 4.0 min to 6.4 min (both of those: 88 atoms, 7 k-points) on 16 vCPUs (Intel Xeon), summing to 17 min.", "Together these used 31 vCPU-hours.", "These runs were for 4 cuts of its faces together."]}}